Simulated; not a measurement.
{"formula": "ZnTiO3", "space_group": "Cmc2_1", "property": "effective masses", "method": {"name": "r²SCAN without spin–orbit coupling or phonons, as the bare bands' conductivity masses, averaged over each edge's carriers at 300 K", "program": "The DFT code and BoltzTraP2 26.3.1"}, "notes": ["A carrier's mass is the harmonic mean over directions.", "The distance to the next band is the least at one k-point, among the states within 0.1 eV of the edge.", "Coordinates of k are in the reciprocal axes of the conventional cell.", "The remaining notes are on the crystal's structure and ground state.", "The gap in r²SCAN is typically 20 to 30% too narrow, by our tests."], "caution": "Some of these results are doubtful; see the notes after them.", "structure": {"cell": {"a": 3.02, "b": 13.706, "c": 5.093}, "sites": [["Zn", "4a", 0, 0.0455, 0], ["Ti", "4a", 0, 0.3268, 0.0194], ["O", "4a", 0, 0.0964, 0.3496], ["O", "4a", 0, 0.2448, 0.6625], ["O", "4a", 0, 0.4193, 0.2816]], "relaxed_in": "r²SCAN", "starting_structure": "a calculated one from the Alexandria database"}, "values": {"electron_mass_mₑ": 3.1, "electron_masses_by_direction_mₑ": {"along a": 1.3, "along b": 9.6, "along c": 12}, "electron_density_of_states_mass_mₑ": 7.2, "effective_density_of_conduction_states_at_300_K_per_cm3": 4.9e+20, "conduction_bottom_at": "Γ", "distance_to_the_next_conduction_band_eV": 0.0, "hole_mass_mₑ": 1.9, "hole_masses_by_direction_mₑ": {"along c": 1.0, "along a": 2.3, "along b": 6.7}, "hole_density_of_states_mass_mₑ": 2.7, "effective_density_of_valence_states_at_300_K_per_cm3": 1.1e+20, "valence_top_at": "zone-boundary point k = (0, 1, 0)", "distance_to_the_next_valence_band_eV": 0.2}, "ground_state": {"method": "r²SCAN", "program": "dft", "energy_above_hull_meV_per_atom": 69, "magnetic_order": "none"}, "notes_on_the_results": {"notes": ["The remaining notes are on the crystal's structure and ground state.", "Another structure of this formula, one from the Materials Project in space group R-3, lies 61 meV per atom below the crystal."], "on_the_method": {"known_error": "We have no test on bands as narrow as its electrons', whose masses depend strongly on the functional, and whose real carriers often hop as small polarons, while in our tests the holes' masses of nine semiconductors were 13% off HSE06's."}}, "run_times": {"this_property": ["r²SCAN single point with band energies (10 atoms, 135 k-points, bands at 98 k-points): 15 s on 4 vCPUs (AMD EPYC).", "r²SCAN single point with band energies, 4 runs (10 atoms, 135 k-points): from 9 s (bands at 283 k-points) to 16 s (bands at 320 k-points) on 16 vCPUs (AMD EPYC), summing to 43 s.", "BoltzTraP2, band interpolation and Boltzmann transport (10 atoms, 7 bands, 591 irreducible k-points): 11 s on 4 vCPUs (AMD EPYC).", "Together these used 13 vCPU-minutes."]}}